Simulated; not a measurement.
{"formula": "RbIn2PuI6", "space_group": "R3", "property": "orbital make-up of the electronic states", "method": {"name": "r²SCAN+U (U = 1 eV on Pu), with Löwdin's projections of the states", "program": "dft", "known_error": "We haven't tested it with a U on an f shell, and without a U another choice of orbitals often changes a share by 10 to 60% of itself, and typically moves a centre by 0.1 eV, or by 0.3 for an early metal's d and 0.7 for a metal's p."}, "notes": ["The DFT code projects the states on free atoms' orbitals, made orthogonal by Löwdin's method, and our own script averages over energy, so counts and shares are approximate.", "A shell's centre is the mean energy of the middle 80% of its filled states, over all its element's atoms, and its marks are the means around their 10% and 90% points. Its count includes its share of the bonds, so a formally empty shell has one too.", "Energies are from the valence-band top, and states are counted down to −12 eV, or −17 for Rb 4p, In 5s, In 5p, Pu 6d and I 5p. A shell may have gaps between its marks, so its centre is a mean and needn't be a level. Weight in a distant band can pull a mark far out, and the centre too.", "The U lowers the filled states of the shell that it acts on and raises the empty ones, so these figures depend on its size.", "In reality the 5f states of Pu are much changed by spin–orbit coupling and by correlation, which are left out, so their figures are only a rough guide.", "The shares of the highest filled and the lowest empty state are means over any states that are degenerate with them. Those within 0.3 eV can differ, since a flatter band nearby can outweigh that state.", "The rest of the states lies in shells that aren't named, such as most elements' outer s, or in no orbital, as between the atoms. Most metals' empty p shells aren't projected on, so their neighbours' counts and shares take in part of that weight.", "The d shell of Pu is wide enough to take in part of the neighbours' states, so its weight in the filled states can be too high.", "These states are calculated without spin–orbit coupling, which would split I 5p, In 5p and Rb 4p.", "The remaining notes are on the crystal's structure and ground state.", "r²SCAN+U can choose the wrong magnetic order, or give one to a crystal that really has none."], "caution": "The crystal's structure or ground state is in some doubt; see the notes after the results.", "values": {"filled_shells": {"Rb 4p": {"electrons_per_atom": 6.0, "centre_eV": -10.98, "lower_mark_eV": -11.1, "upper_mark_eV": -10.9}, "In 5s": {"electrons_per_atom": 1.9, "centre_eV": -2.87, "lower_mark_eV": -4.5, "upper_mark_eV": -0.4}, "In 5p": {"electrons_per_atom": 0.9, "centre_eV": null, "lower_mark_eV": null, "upper_mark_eV": -1.5}, "Pu 6d": {"electrons_per_atom": 2.0, "centre_eV": null, "lower_mark_eV": null, "upper_mark_eV": -1.6}, "Pu 5f": {"electrons_per_atom": 5.3, "centre_eV": -1.52, "lower_mark_eV": -2.5, "upper_mark_eV": -0.9}, "I 5p": {"electrons_per_atom": 5.3, "centre_eV": -2.11, "lower_mark_eV": -3.2, "upper_mark_eV": -1.1}}, "shares_within_0.3_eV_of_the_valence_band_top_percent": {"I 5p": 51, "In 5s": 38, "Pu 6d": 4, "Pu 5f": 3, "In 5p": 2, "the rest": 1}, "shares_within_0.3_eV_of_the_conduction_band_bottom_percent": {"Pu 5f": 91, "I 5p": 7, "the rest": 1}, "shares_of_the_highest_filled_state_percent": {"I 5p": 51, "In 5s": 38, "Pu 6d": 5, "Pu 5f": 4, "In 5p": 1, "the rest": 1}, "shares_of_the_lowest_empty_state_percent": {"Pu 5f": 92, "I 5p": 6, "In 5p": 1, "the rest": 1}, "other_spins_edge_below_the_valence_band_top_eV": 0.06, "other_spins_edge_above_the_conduction_band_bottom_eV": 1.75, "top_and_bottom_have_opposite_spins": false}, "structure": {"cell": {"a": 8.692, "c": 22.622}, "sites": [["Rb", "3a", 0, 0, 0], ["In", "3a", 0, 0, 0.1953], ["In", "3a", 0, 0, 0.7091], ["Pu", "3a", 0, 0, 0.5138], ["I", "9b", 0.0516, 0.3524, 0.1054], ["I", "9b", 0.0657, 0.6907, 0.2683]], "relaxed_in": "r²SCAN+U (U = 1 eV on Pu)", "starting_structure": "a calculated one from the Alexandria database"}, "ground_state": {"method": "r²SCAN+U", "program": "dft", "energy_above_hull_meV_per_atom": 34, "magnetic_order": "ferromagnetic", "kind_of_order_is_decided_in_this_method": false}, "notes_on_the_results": {"notes": ["Part of In 5p lies far down, among the s bands, which pull its lower mark down to −12.3 eV, and can pull its centre too, which comes out at −3.58 eV, so neither is given as a value.", "Part of Pu 6d lies far down, among the s bands, which pull its lower mark down to −12.3 eV, and can pull its centre too, which comes out at −4.07 eV, so neither is given as a value.", "The highest energy at which Rb 4p holds most of the states is −10.93 eV, and the next band begins 6.20 eV above that.", "The remaining notes are on the crystal's structure and ground state.", "The ground state's moments on plutonium are the spins alone, without the orbital moments that spin–orbit coupling brings. The real moments on plutonium, and their order, may be quite different, or they may vanish.", "The magnetic order is undecided, since the lowest states are too close to rank with confidence. The spins lie 8.7 Å or more apart and hardly couple, so they would be paramagnetic at all but the lowest temperatures.", "An order of the f orbitals strains the crystal by up to 0.5% and shifts atoms by up to 0.03 Å, which is averaged out in the structure that is given.", "The electrons with a U may settle in several states, and this is the lowest that a search found in this cell."]}, "run_times": {"this_property": ["r²SCAN+U single point with density of states (10 atoms, 4×4×4 k-mesh, 8×8×8 k-mesh for the density of states, spin-polarised): 12 min on 16 vCPUs (Intel Xeon)."]}}